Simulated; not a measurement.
{"formula": "CsErNb6Br18", "space_group": "P-31c", "property": "electric field gradients and quadrupole couplings", "method": {"name": "r²SCAN+rVV10", "program": "our DFT code", "known_error": "In our tests on 74 crystals, 83 quadrupole couplings of various elements lay typically 10% from the measured ones, and within 25% four times in five, though small ones can be far off."}, "notes": ["The gradients are for atoms at rest. Vzz is the tensor's principal value of largest size. A coupling is the size of eQVzz/h, for the isotope's tabulated quadrupole moment Q (Stone, IAEA, INDC(NDS)-0833, 2021). A site's number counts its element's sites in the structure's order.", "Any hyperfine field from the 4f moments of Er is left out.", "The remaining notes are on the crystal's structure and ground state.", "Er is calculated as trivalent, with its 4f electrons held in the core, so their moment and levels are left out. Its PAW file is pslibrary's, regenerated with an added f projector that was set by agreement with VASP."], "caution": "The crystal's structure or ground state is in some doubt; see the notes after the results.", "values": {"sites": {"Cs": {"Vzz_1e21_V_per_m2": 3.16, "asymmetry": 0.0, "isotope": "133Cs", "quadrupole_coupling_size_MHz": 0.262, "highest_NQR_line_MHz": 0.056}, "Er": {"Vzz_1e21_V_per_m2": null}, "Nb": {"Vzz_1e21_V_per_m2": -2.69, "asymmetry": 0.11, "isotope": "93Nb", "quadrupole_coupling_size_MHz": 20.8, "highest_NQR_line_MHz": 3.46}, "Br1": {"Vzz_1e21_V_per_m2": -20.4, "asymmetry": 0.72, "Vzz_axis": "at 88° to its shortest bond (to Nb)", "isotope": "79Br", "quadrupole_coupling_size_MHz": 152, "highest_NQR_line_MHz": 82.5}, "Br2": {"Vzz_1e21_V_per_m2": 20.2, "asymmetry": 0.45, "Vzz_axis": "at 31° to its shortest bond (to Er)", "isotope": "79Br", "quadrupole_coupling_size_MHz": 151, "highest_NQR_line_MHz": 77.9}, "Br3": {"Vzz_1e21_V_per_m2": -20.8, "asymmetry": 0.65, "Vzz_axis": "at 89° to its shortest bond (to Nb)", "isotope": "79Br", "quadrupole_coupling_size_MHz": 155, "highest_NQR_line_MHz": 82.8}}}, "structure": {"cell": {"a": 9.685, "c": 18.114}, "sites": [["Cs", "2c", "1/3", "2/3", 0.25], ["Er", "2d", "2/3", "1/3", 0.25], ["Nb", "12i", 0.0376, 0.1907, 0.566], ["Br", "12i", 0.0446, 0.2348, 0.338], ["Br", "12i", 0.0821, 0.4513, 0.6619], ["Br", "12i", 0.1447, 0.4236, 0.0009]], "relaxed_in": "r²SCAN+rVV10", "starting_structure": "a calculated one from the Materials Project"}, "ground_state": {"method": "r²SCAN+rVV10", "program": "our DFT code", "energy_above_hull_meV_per_atom": 0, "magnetic_order_without_4f_moments": "none"}, "notes_on_the_results": {"notes": ["In 10²¹ V/m², Vzz comes out as −1.31 (asymmetry 0.00) at Er. That isn't given as a value, since the 4f electrons are frozen as a round shell, which leaves out their own gradient.", "By Löwdin's projections, Br1's p orbital along the axis of Vzz holds 1.86 electrons, and the two across it 1.68 each on average; Br2's p orbital along the axis of Vzz holds 1.70 electrons, and the two across it 1.87 each on average; Br3's p orbital along the axis of Vzz holds 1.87 electrons, and the two across it 1.68 each on average. These counts move charge from anions to cations, so they compare only between sites with like neighbours, and to about 0.03 electron. In our tests an imbalance of under 0.2 electron followed the gradient poorly.", "The remaining notes are on the crystal's structure and ground state.", "At its size, the gap in r²SCAN+rVV10 is typically 20 to 40% too narrow, by our tests, and can be under half the real one."]}, "run_times": {"this_property": ["Our DFT code, r²SCAN+rVV10 single point with electric field gradients (52 atoms, 32 k-points): 66 s on 16 vCPUs (AMD EPYC).", "Our DFT code, r²SCAN+rVV10 single point (52 atoms, 32 k-points): 76 s on 16 vCPUs (AMD EPYC).", "Together these used 38 vCPU-minutes."]}}